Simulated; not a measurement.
{"material": "amorphous HfSiO₄", "defect": "C in place of O", "method": "These results are calculated by density functional theory, in the hybrid HSE06 unless a key names another functional. The film is modelled by 6 periodic cells, with no surface, which were chosen from 8 for a low energy, a wide gap and few dangling bonds. First the learned potential PET-MAD-S 1.6 quenched them from the melt at about 70 K/ps, with springs to keep hot anions from pairing. r²SCAN then aged each by keeping whichever of over 100 local disturbances lowered it, and r²SCAN+rVV10 relaxed it to zero stress. Plain r²SCAN then relaxed its atoms once more. Each site is a random O atom of a cell. The film only relaxes about the defect, and isn't melted or annealed with it, so an impurity that was there during growth may be bonded otherwise. Our plane-wave PAW DFT code relaxed each charge at fixed volume and spin, first in r²SCAN (500 eV) from distorted starts and from the neighbouring charges' structures, and then in HSE06 (450 eV) from the best of those, at Γ. Spin–orbit coupling and zero-point motion are left out. Charged cells have Kumagai and Oba's correction, and vertical levels that of Gake et al., both in our own code, with the film's dielectric constants from perturbation theory in r²SCAN, at Γ in one to three of its cells.", "known_error": "In our tests, mostly on vacancies, H and main-group guests in oxides and nitrides, a site's thermodynamic level in HSE06 moved by 0.05 eV in VASP at the same structures (root mean square), by 0.2 in a cell four times as large, and by 0.2 with 60% more starts, which moved a mean of six sites by 0.1. Most hardly moved, and a few by 1 eV or more. Those starts moved HSE06's vertical levels by 0.4 eV, and formation energies in both HSE06 and r²SCAN by 0.2, apart from two sites in Si₃N₄. Where we compared them, HSE06's gaps of such cells lay from about 1.5 eV under measured ones (SiO₂ and AlN) to about 1 over (Nb₂O₅), so whether a level near an edge is in a real film's gap isn't settled.", "check_against_measurements": "In HSE06, eleven vertical levels in amorphous oxides were 0.9 eV from measured absorption, photoemission and detrapping energies (root mean square), which misses our bar of 0.6, though an absorption also has the attraction that these leave out. The error in a change was 1.2 eV, against 2.1 for predicting none. HSE06's thermodynamic levels in two silicate glasses failed against redox potentials in melts: under 80% of pairs were in order, and changes were worse than predicting none. A melt compensates each charge and these cells don't, and the errors follow the defect's charge, by about 1 eV for each unit.", "definitions": "A level is the Fermi level at which two relaxed charges are equal in energy, whatever barrier lies between them. A vertical level keeps the atoms of its first charge, and has no attraction between electron and hole. Each method's edges are its own highest filled and lowest empty levels of the same cell with nothing added. They can be tail states, and they and the film's own traps can lie on the miscoordinated atoms that a fast quench leaves. U is the level at which a charge gains an electron less that at which it loses one. It is given only at sites where every carrier is on or beside the defect, so its mean needn't be the difference of the mean levels. A carrier counts as spread if under about half of it lies in a sphere of 15 atoms' volume. So small a cell can't hold a shallow, hydrogen-like state. A state with no unpaired electron is spin-restricted. Each method has its own state of each charge, which is the lowest that it found, except that one with a spread carrier has to be 0.7 eV lower to count, and one with a carrier trapped elsewhere 0.5 eV. Charges that weren't tried can be lower, as the film itself can trap further carriers. A bond is any contact within 0.45 Å of the covalent radii's sum that no third atom bridges at over 80°. Formation energies have the Fermi level at the method's own valence edge, and exchange atoms with graphite and O₂ molecules. They leave out what the glass itself gained, where undoing the defect shows a gain.", "charges_tried": ["+2", "+1", "0", "−1", "−2"], "sites": 6, "levels": [{"charges": "+2/+1", "above_valence_edge_in_hse06_ev": {"mean": 2.75, "standard_deviation": 0.22, "sites": 6}, "below_conduction_edge_in_hse06_ev": {"mean": 3.19, "standard_deviation": 0.27, "sites": 6}, "above_valence_edge_by_site_in_hse06_ev": [2.88, 2.37, 2.65, 3.01, 2.83, 2.75], "above_valence_edge_in_r2scan_ev": {"mean": 1.81, "standard_deviation": 0.23, "sites": 6}}, {"charges": "+1/0", "above_valence_edge_in_hse06_ev": {"mean": 3.11, "standard_deviation": 0.32, "sites": 6}, "below_conduction_edge_in_hse06_ev": {"mean": 2.83, "standard_deviation": 0.36, "sites": 6}, "above_valence_edge_by_site_in_hse06_ev": [3.02, 2.52, 3.22, 3.16, 3.45, 3.29], "above_valence_edge_in_r2scan_ev": {"mean": 2.33, "standard_deviation": 0.33, "sites": 6}}, {"charges": "0/−1", "above_valence_edge_in_hse06_ev": {"mean": 3.49, "standard_deviation": 0.59, "sites": 6}, "below_conduction_edge_in_hse06_ev": {"mean": 2.45, "standard_deviation": 0.63, "sites": 6}, "above_valence_edge_by_site_in_hse06_ev": [3.11, 3.15, 3.24, 4.04, 2.97, 4.41], "above_valence_edge_in_r2scan_ev": {"mean": 2.54, "standard_deviation": 0.57, "sites": 6}}, {"charges": "−1/−2", "above_valence_edge_in_hse06_ev": {"mean": 3.57, "standard_deviation": 0.52, "sites": 6}, "below_conduction_edge_in_hse06_ev": {"mean": 2.37, "standard_deviation": 0.54, "sites": 6}, "above_valence_edge_by_site_in_hse06_ev": [3.66, 3.2, 4.02, 2.74, 3.69, 4.13], "above_valence_edge_in_r2scan_ev": {"mean": 2.78, "standard_deviation": 0.5, "sites": 6}}, {"charges": "+1/−1", "above_valence_edge_in_hse06_ev": {"mean": 3.3, "standard_deviation": 0.37, "sites": 6}, "below_conduction_edge_in_hse06_ev": {"mean": 2.64, "standard_deviation": 0.41, "sites": 6}, "above_valence_edge_by_site_in_hse06_ev": [3.06, 2.84, 3.23, 3.6, 3.21, 3.85], "above_valence_edge_in_r2scan_ev": {"mean": 2.43, "standard_deviation": 0.35, "sites": 6}}, {"charges": "0/−2", "above_valence_edge_in_hse06_ev": {"mean": 3.53, "standard_deviation": 0.39, "sites": 6}, "below_conduction_edge_in_hse06_ev": {"mean": 2.41, "standard_deviation": 0.43, "sites": 6}, "above_valence_edge_by_site_in_hse06_ev": [3.39, 3.18, 3.63, 3.39, 3.33, 4.27], "above_valence_edge_in_r2scan_ev": {"mean": 2.66, "standard_deviation": 0.38, "sites": 6}}], "vertical_levels": [{"from_charge": "+2", "to_charge": "+1", "above_valence_edge_in_hse06_ev": {"mean": 4.33, "standard_deviation": 0.3, "sites": 4}, "below_conduction_edge_in_hse06_ev": {"mean": 1.64, "standard_deviation": 0.34, "sites": 4}, "above_valence_edge_by_site_in_hse06_ev": [4.37, 3.97, 4.26, 4.7, null, null], "notes_on_hse06": ["At 2 of the 6 sites there is no value, as a carrier lay away from the defect, the orbital nearest the gap wasn't the defect's, the changed state wasn't found on it, or a calculation failed. The mean leaves such sites out."]}, {"from_charge": "+1", "to_charge": "+2", "above_valence_edge_in_hse06_ev": {"mean": 0.8, "standard_deviation": 0.5, "sites": 6}, "below_conduction_edge_in_hse06_ev": {"mean": 5.14, "standard_deviation": 0.52, "sites": 6}, "above_valence_edge_by_site_in_hse06_ev": [1.05, -0.14, 1.09, 1.21, 0.97, 0.61], "notes_on_hse06": ["At 1 of the 6 sites it lies within the valence band."]}, {"from_charge": "+1", "to_charge": "0", "above_valence_edge_in_hse06_ev": {"mean": 4.67, "standard_deviation": 0.42, "sites": 6}, "below_conduction_edge_in_hse06_ev": {"mean": 1.27, "standard_deviation": 0.45, "sites": 6}, "above_valence_edge_by_site_in_hse06_ev": [5.05, 3.92, 4.86, 4.76, 4.98, 4.46]}, {"from_charge": "0", "to_charge": "+1", "above_valence_edge_in_hse06_ev": {"mean": 1.37, "standard_deviation": 0.54, "sites": 6}, "below_conduction_edge_in_hse06_ev": {"mean": 4.57, "standard_deviation": 0.54, "sites": 6}, "above_valence_edge_by_site_in_hse06_ev": [0.87, 1.1, 1.78, 1.65, 0.77, 2.07]}, {"from_charge": "−1", "to_charge": "0", "above_valence_edge_in_hse06_ev": {"mean": 1.32, "standard_deviation": 0.49, "sites": 6}, "below_conduction_edge_in_hse06_ev": {"mean": 4.62, "standard_deviation": 0.49, "sites": 6}, "above_valence_edge_by_site_in_hse06_ev": [0.76, 1.52, 1.53, 1.02, 0.98, 2.08]}, {"from_charge": "−1", "to_charge": "−2", "above_valence_edge_in_hse06_ev": {"mean": 5.03, "standard_deviation": 0.49, "sites": 6}, "below_conduction_edge_in_hse06_ev": {"mean": 0.9, "standard_deviation": 0.49, "sites": 6}, "above_valence_edge_by_site_in_hse06_ev": [4.97, 5.48, 5.12, 4.18, 4.94, 5.53]}, {"from_charge": "−2", "to_charge": "−1", "above_valence_edge_in_hse06_ev": {"mean": 2.27, "standard_deviation": 0.58, "sites": 6}, "below_conduction_edge_in_hse06_ev": {"mean": 3.67, "standard_deviation": 0.59, "sites": 6}, "above_valence_edge_by_site_in_hse06_ev": [2.01, 1.75, 2.98, 1.55, 2.48, 2.83]}], "u_by_charge_in_hse06_ev": {"+1": {"mean": 0.36, "standard_deviation": 0.24, "sites": 6}, "0": {"mean": 0.38, "standard_deviation": 0.6, "sites": 6}, "−1": {"mean": 0.09, "standard_deviation": 0.79, "sites": 6}}, "states_in_hse06": [{"charge": "+2", "sites_by_where_its_carriers_lie": {"on or beside the defect": 6}, "sites_where_it_is_the_lowest_of_the_charges_tried_somewhere_in_the_gap": 6, "sites_by_unpaired_electrons": {"0": 6}, "sites_with_a_new_bond_between_anions": {"C–O": 6}, "bonds_of_the_added_C": {"O": {"mean_number": 1.3, "mean_length_angstrom": 1.36}, "Si": {"mean_number": 1.0, "mean_length_angstrom": 1.93}, "Hf": {"mean_number": 1.0, "mean_length_angstrom": 2.32}}, "formation_energy_in_r2scan_ev": {"mean": 3.87, "standard_deviation": 0.83, "sites": 6}}, {"charge": "+1", "sites_by_where_its_carriers_lie": {"on or beside the defect": 6}, "sites_where_it_is_the_lowest_of_the_charges_tried_somewhere_in_the_gap": 6, "sites_by_unpaired_electrons": {"1": 6}, "sites_by_element_with_most_spin": {"C": 6}, "sites_with_a_new_bond_between_anions": {"C–O": 6}, "spin_on_the_added_C_where_the_state_has_unpaired_electrons": {"mean": 0.65, "standard_deviation": 0.07, "sites": 6}, "bonds_of_the_added_C": {"Hf": {"mean_number": 1.3, "mean_length_angstrom": 2.31}, "O": {"mean_number": 1.0, "mean_length_angstrom": 1.39}, "Si": {"mean_number": 1.0, "mean_length_angstrom": 1.86}}, "formation_energy_in_r2scan_ev": {"mean": 5.69, "standard_deviation": 0.64, "sites": 6}}, {"charge": "0", "sites_by_where_its_carriers_lie": {"on or beside the defect": 6}, "sites_where_it_is_the_lowest_of_the_charges_tried_somewhere_in_the_gap": 5, "sites_by_unpaired_electrons": {"0": 6}, "sites_with_a_new_bond_between_anions": {"C–O": 6}, "bonds_of_the_added_C": {"Hf": {"mean_number": 2.0, "mean_length_angstrom": 2.24}, "O": {"mean_number": 1.0, "mean_length_angstrom": 1.51}, "Si": {"mean_number": 1.0, "mean_length_angstrom": 1.81}}, "formation_energy_in_r2scan_ev": {"mean": 8.01, "standard_deviation": 0.49, "sites": 6}}, {"charge": "−1", "sites_by_where_its_carriers_lie": {"on or beside the defect": 6}, "sites_where_it_is_the_lowest_of_the_charges_tried_somewhere_in_the_gap": 4, "sites_by_unpaired_electrons": {"1": 6}, "sites_by_element_with_most_spin": {"C": 6}, "spin_on_the_added_C_where_the_state_has_unpaired_electrons": {"mean": 0.75, "standard_deviation": 0.04, "sites": 6}, "bonds_of_the_added_C": {"Hf": {"mean_number": 2.3, "mean_length_angstrom": 2.25}, "Si": {"mean_number": 1.0, "mean_length_angstrom": 1.78}}, "formation_energy_in_r2scan_ev": {"mean": 10.55, "standard_deviation": 0.55, "sites": 6}}, {"charge": "−2", "sites_where_it_is_the_lowest_of_the_charges_tried_somewhere_in_the_gap": 6, "sites_by_unpaired_electrons": {"0": 6}, "bonds_of_the_added_C": {"Hf": {"mean_number": 2.7, "mean_length_angstrom": 2.23}, "Si": {"mean_number": 1.0, "mean_length_angstrom": 1.75}}, "formation_energy_in_r2scan_ev": {"mean": 13.33, "standard_deviation": 0.76, "sites": 6}}], "film": {"cells": 6, "atoms_in_a_cell": {"Hf": 18, "O": 72, "Si": 18}, "atoms_of_all_its_cells_by_number_of_bonds_in_r2scan": {"Hf": {"5": 20, "6": 59, "7": 25, "8": 4}, "O": {"2": 219, "3": 196, "4": 17}, "Si": {"4": 107, "5": 1}}, "density_in_r2scan_rvv10_g_per_cm3": 5.42, "static_dielectric_constant_in_r2scan": 9.19, "electronic_dielectric_constant_in_r2scan": 3.09, "gap_in_hse06_ev": 5.94, "gap_in_r2scan_ev": 4.77, "cells_found_to_trap_one_hole_stably_with_nothing_added_in_hse06": "6 of 6", "level_of_that_hole_above_valence_edge_in_hse06_ev": {"mean": 0.82, "standard_deviation": 0.19, "sites": 6}, "cells_found_to_trap_one_electron_stably_with_nothing_added_in_hse06": "6 of 6", "level_of_that_electron_above_valence_edge_in_hse06_ev": {"mean": 5.36, "standard_deviation": 0.13, "sites": 6}}, "run_times": ["a batch of r²SCAN relaxations in our DFT code, 163 runs (108 atoms): 13 to 1,770 s each on 16 vCPUs (AMD EPYC, Intel Xeon).", "a batch of HSE06 relaxations in our DFT code, 45 runs (2 to 108 atoms): 22 to 396 s each on 16 vCPUs (AMD EPYC).", "a batch of HSE06 single points in our DFT code, 6 runs (108 atoms): 422 to 613 s each on 16 vCPUs (AMD EPYC)."]}